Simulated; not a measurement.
{"step": "CH2CH(CH2)O* + O* → CH2CH(CH)O* + OH*", "face": "Mo(321)", "about": "Part of a network of reactions for the thermal atomic layer deposition of Mo on itself. The slab was cut from the crystal at rev-vdW-DF2's lattice (a = 3.149 Å), and is 8.2 Å thick, with its lowest 45% of atoms held. It has narrow (110) terraces, between close-packed steps. In rev-vdW-DF2's tests of this slab with Cl, CO and an adatom, a finer k-mesh than the energies' moved an energy of adsorption by up to 0.02 eV (0.9%), a wider cell (where the site was the same) by 0.010 eV (0.5%), and more held layers by 0.007 eV (0.4%), where the percentages are of those energies' mean size.", "method": "Plane-wave PAW DFT in our DFT code. rev-vdW-DF2 made the structures and vibrations, from starts that learned potentials proposed, and r²SCAN+rVV10, optB88-vdW and RPBE are single points on those structures. optB88-vdW is close kin to rev-vdW-DF2, so their agreement shows little, and RPBE has no dispersion, so it binds large fragments too weakly. A star marks what is adsorbed. Each fragment is alone in its cell on a clean face, where a film that grows is crowded and rough. Energies are electronic, with no zero-point energy unless they say so. The slab is Mo66, with its lowest 30 atoms held, in a cell of 1.11 nm² by 25 Å, with a dipole correction. Its k-mesh is 2×2 shifted for structures and 3×3 for energies, which are extrapolated from a Gaussian smearing of 0.2 eV. Each energy had a search for lower electronic states. rev-vdW-DF2's also tested for a magnet, and the other methods have spin only where it found one. Wavenumbers are with the slab held still, so by the reduced mass the stretch of a bond to one of its atoms is too low, by up to about half where that atom is much the lighter. Reactants and products are each at their lowest found, and apart, from runs that aren't among those timed here. Atoms count as bonded within 1.22 times the sum of their covalent radii plus 0.1 Å, and hollows of different stacking aren't told apart.", "search": "The learned potential PET-MAD began 18 scans and 40 guesses with the bonds half made, and refined the lowest, which it also tried at 24 other places. Another learned potential climbed from 32 copies of the lowest tops. DFT tried 4 of the lowest paths, and a lower one may exist. Moves between sites and conformers are taken to be faster than the step. One calculator jumped between all these structures, which is the likely cause of any warning on its trajectory's energy.", "known_errors": ["Against 15 barriers of small molecules on Ru, Rh, Ir and NiAl, derived from measurements (three are those of functionals that match molecular beams, one of them RPBE), the mean absolute error was 0.41 eV (46% of the mean size) in rev-vdW-DF2, 0.50 (55%) in r²SCAN+rVV10, 0.35 (39%) in optB88-vdW and 0.16 (18%) in RPBE. On average rev-vdW-DF2 put the 7 from the gas 0.56 eV (77%) too low, the 5 splittings on the surface 0.29 eV (31%) too low and the 3 recombinations 0.28 eV (22%) too high. In rev-vdW-DF2, 29 differences between them of over 0.2 eV (0.87 on average) were 58% off, and 86% had the right sign. So rev-vdW-DF2 missed our pass mark (0.2 eV and 25%, with differences under 50% off and 85% right in sign). RPBE met it. Trends between faces are barely tested. No measured case had a halogen, a precursor or a large ligand, or was on Mo or a silicide.", "A random 162 steps were searched again on PET-MAD alone, about three times as hard and from another seed. In rev-vdW-DF2 its top was over 0.1 eV lower (about 14% of a typical barrier) in 24, and that much higher in 11. Only 10 of the lower ones were converged saddles that lead to the products, and those were at most 0.5 eV lower.", "As a test of the program alone, VASP made r²SCAN+rVV10 single points on the same structures for 1099 steps of smaller fragments without spin. Its barriers differed from our DFT code's by a mean 0.004 eV (0.6% of their mean size), and by at most 0.03."], "outcome": "The top is a saddle that was converged on DFT's forces, with a negative curvature along its mode. DFT relaxations from its two sides gave the structures before and after it. Those could stop at 0.05 eV/Å, so either may be a shelf and no true minimum.", "top_above_the_reactants_eV": {"rev-vdW-DF2": 1.77, "r²SCAN+rVV10": 1.91, "optB88-vdW": 1.85, "RPBE": 2.17, "range": "0.40 eV, 21% of their mean size (0.14 eV without RPBE)"}, "reaction_energy_eV": {"rev-vdW-DF2": 0.57, "r²SCAN+rVV10": 0.64, "optB88-vdW": 0.6, "RPBE": 0.8, "range": "0.23 eV, 35% of their mean size (0.07 eV without RPBE)", "signs": "agree"}, "rates": {"about": "By transition-state theory, at kT/h over the highest in free energy of the top and the two sides, with no tunnelling, diffusion or count of equivalent paths. Where two fragments meet, a constant is per site, and is to be multiplied by both coverages. The adsorbate's atoms vibrate harmonically on a rigid slab, with imaginary modes and those under 50 cm⁻¹ raised to that, which understates the entropy of what is loosely bound.", "°C": [200, 300, 400], "forward": {"rev-vdW-DF2_zero_point_change_to_the_top_eV": -0.14, "rev-vdW-DF2_prefactor_over_the_top_at_300_°C_per_s": "4.9e+12", "log10_rate_constant_per_s": {"rev-vdW-DF2": [-4.8, -1.7, 0.5], "r²SCAN+rVV10": [-6.2, -2.9, -0.5], "optB88-vdW": [-5.6, -2.4, -0.1], "RPBE": [-9.0, -5.2, -2.5], "range": [4.2, 3.5, 3.0], "range_without_RPBE": [1.4, 1.2, 1.0]}}, "backward": {"rev-vdW-DF2_zero_point_change_to_the_top_eV": -0.13, "rev-vdW-DF2_prefactor_over_the_top_at_300_°C_per_s": "3.5e+12", "log10_rate_constant_per_s": {"rev-vdW-DF2": [1.1, 3.1, 4.5], "r²SCAN+rVV10": [0.3, 2.5, 4.0], "optB88-vdW": [0.6, 2.7, 4.2], "RPBE": [-0.8, 1.6, 3.2], "range": [1.9, 1.5, 1.3], "range_without_RPBE": [0.8, 0.6, 0.5]}}}, "in_rev-vdW-DF2": {"apart": {"CH2CH(CH2)O*": "C to 2 Mo (×2); C to 1 Mo; O to 2 Mo", "O*": "O to 3 Mo", "CH2CH(CH)O*": "C to 3 Mo; C to 2 Mo; O to 3 Mo", "OH*": "O to 2 Mo"}, "along_the_path": {"before": {"eV_against_the_top_on_the_structures_mesh": -1.25, "parting_C1–H2_Å": 1.1, "forming_H2–O10_Å": 2.61, "bonded": "C to 2 Mo (×2); O to 3 Mo (×2)"}, "top": {"eV_against_the_top_on_the_structures_mesh": 0.0, "parting_C1–H2_Å": 1.63, "forming_H2–O10_Å": 1.29, "bonded": "C to 2 Mo (×2); H to 1 Mo; O to 3 Mo (×2)"}, "after": {"eV_against_the_top_on_the_structures_mesh": -1.17, "parting_C1–H2_Å": 4.27, "forming_H2–O10_Å": 0.97, "bonded": "C to 3 Mo; C to 2 Mo; O to 3 Mo; O to 2 Mo"}}, "at_the_top": {"bonds_to_the_slab_Å": {"C1–Mo(s)": [2.22, 2.38], "H2–Mo(s)": [1.94], "C6–Mo(s)": [2.28, 2.43], "O9–Mo(s)": [2.09, 2.17, 2.22], "O10–Mo(s)": [2.13, 2.13, 2.26]}, "own_bonds_Å": {"C1–C4": 1.54, "C4–C6": 1.53, "C4–O9": 1.48}, "bader_charge_e": -2.48, "bader_charges_e": {"C1": -0.61, "C4": 0.41, "C6": -0.43, "O9": -1.1, "O10": -1.11}, "work_function_eV": {"clean": 4.45, "with_it": 4.14}, "d_band_centre_of_the_bonded_atoms_when_clean_eV": -0.18, "largest_move_of_a_slab_atom_Å": 0.15, "wavenumbers_cm-1": "1537i 194 225 237 305 309 327 354 371 387 440 499 552 682 755 795 834 935 1016 1061 1068 1104 1225 1263 1316 1479 2685 2863 2898 2973", "structure_Å": "C1 0.00 0.00 0.83; H2 1.11 1.14 1.18; H3 0.48 -0.70 1.53; C4 -1.18 0.80 1.41; H5 -0.88 1.41 2.29; C6 -2.49 0.05 1.64; H7 -2.39 -0.63 2.51; H8 -3.26 0.80 1.97; O9 -1.36 1.77 0.31; O10 1.79 2.23 1.16; Mo(s) -0.27 -0.85 -1.38; Mo(s) 0.63 1.53 -0.65; Mo(s) -2.29 -1.58 0.05; Mo(s) -4.35 0.21 0.08; Mo(s) -2.32 1.03 -1.48; Mo(s) -1.38 3.60 -0.69; Mo(s) 1.58 4.02 0.03; Mo(s) 3.59 1.97 0.05"}}, "run_times": ["a search for a fragment's poses with the learned potential PET-MAD (75 atoms): 390 s on 16 vCPUs (AMD EPYC).", "a search for a step's saddles with the learned potential PET-MAD (76 atoms): 413 s on 16 vCPUs (AMD EPYC).", "rev-vdW-DF2 search for a saddle and its ends in our DFT code, with the learned potential PET-MAD choosing the steps, 2 runs (76 atoms): 782 to 2,496 s each on 16 vCPUs (Intel Xeon).", "rev-vdW-DF2 relaxation of a slab in our DFT code (66 atoms): 29 s on 16 vCPUs (AMD EPYC).", "rev-vdW-DF2 single point on a slab in our DFT code, with a search for lower electronic states, 3 runs (66 to 76 atoms): 16 to 304 s each on 16 vCPUs (AMD EPYC).", "r²SCAN+rVV10 single point on a slab in our DFT code, with a search for lower electronic states, 2 runs (66 to 76 atoms): 117 to 223 s each on 16 vCPUs (AMD EPYC, Intel Xeon).", "optB88-vdW single point on a slab in our DFT code, with a search for lower electronic states, 2 runs (66 to 76 atoms): 36 to 158 s each on 16 vCPUs (AMD EPYC, Intel Xeon).", "RPBE single point on a slab in our DFT code, with a search for lower electronic states, 2 runs (66 to 76 atoms): 34 to 254 s each on 16 vCPUs (AMD EPYC, Intel Xeon).", "searches for saddles and their ends with a learned potential, and not DFT (76 atoms): 22 s on one shared H100.", "rev-vdW-DF2 force constants of an adsorbate by finite differences in our DFT code, 2 runs (76 atoms): 430 to 611 s each on 16 vCPUs (AMD EPYC)."]}